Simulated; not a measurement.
{"formula": "C6H4Cl2N2NiS", "space_group": "Pmma", "property": "magnetic ordering temperature, exchange couplings and magnons", "method": {"name": "r²SCAN+rVV10 fit to collinear orders' energies, with a classical Monte Carlo", "program": "The DFT code and UppASD 6.0.2", "known_error": "On insulators in our tests, it came within a quarter of the measured ordering temperature for 8 of 17, and was mostly too high."}, "notes": ["These values belong to the calculated collinear order, which may well not be the real one, and another order would have others.", "The couplings are from the energies of collinear orders, with the relaxed crystal held. 16 runs were made, in cells of up to 96 atoms. The k-meshes have 36 to 84 points.", "The Curie–Weiss temperature is much rougher than an ordering temperature, and can have the wrong sign where couplings compete.", "A coupling's neighbours are the number of such pairs that an atom of its first site has, on average.", "With the same couplings, quantum spins S would have mean-field and Curie–Weiss temperatures (S + 1)/S times as large as these classical ones.", "For Cr, Mn, Fe and Ni, r²SCAN's couplings are about 1.2 to 2.2 times too strong (judging by Alaei et al., arXiv:2504.15764). Classical spins order too low, which partly hides that in the temperature.", "The remaining notes are on the crystal's structure and ground state.", "Without a U, the gap in r²SCAN+rVV10 of a compound with moments on an open d shell can be several times too narrow.", "r²SCAN+rVV10 can choose the wrong magnetic order, or give one to a crystal that really has none."], "caution": "Some of these results are doubtful; see the notes after them.", "values": {"neel_temperature_K": 15, "mean_field_temperature_K": 55, "curie_weiss_temperature_K": 28, "model_keeps_the_order": true, "magnon_bandwidth_meV": 30, "fastest_magnon_speed_km_per_s": 3.3, "mean_spins_with_what_they_induce_μB": {"Ni": 2.0}, "chief_couplings": [{"pair": "Ni–Ni", "distance_Å": 3.53, "neighbours": 2, "spins": "parallel", "J_meV": 6.58}, {"pair": "Ni–Ni", "distance_Å": 6.3, "neighbours": 2, "spins": "opposed", "J_meV": -1.73}, {"pair": "Ni–Ni", "distance_Å": 7.06, "neighbours": 2, "spins": "parallel", "J_meV": -1.24}, {"pair": "Ni–Ni", "distance_Å": 7.22, "neighbours": 4, "spins": "opposed", "J_meV": 0.01}]}, "structure": {"cell": {"a": 12.598, "b": 3.53, "c": 8.707}, "sites": [["Ni", "2a", 0, 0, 0], ["C", "4i", 0.1361, 0, 0.3741], ["C", "4i", 0.1929, 0, 0.2347], ["C", "4i", 0.1937, 0, 0.5074], ["N", "4i", 0.1527, 0, 0.0908], ["H", "4i", 0.0505, 0, 0.3731], ["H", "4i", 0.1525, 0, 0.6166], ["S", "2e", 0.25, 0, 0.9691], ["Cl", "4j", 0.0516, 0.5, 0.8269]], "relaxed_in": "r²SCAN+rVV10", "starting_structure": "a measured one from the Crystallography Open Database"}, "measured": ["The measured Weiss temperature is 22 ± 2 K, fitted above 150 K, from the magnetic susceptibility, on a powder (Pitcairn et al., Journal of the American Chemical Society, 2024).", "A measured Weiss temperature is the intercept of a fit, and depends on the range that is fitted and on the crystal field as well as on the exchange."], "ground_state": {"method": "r²SCAN+rVV10", "program": "dft", "energy_above_hull_meV_per_atom": 249, "magnetic_order": "antiferromagnetic"}, "notes_on_the_results": {"notes": ["They are fitted to E = −Σ J e·e over pairs of unit vectors, so a positive J favours parallel spins. There are 5 couplings, out to 8.7 Å, which take in those of longer bonds. Of the couplings, 1 is too small to tell from none, and taken as none. The fit misses the energies by 0.02 meV per spin, where those energies span 17 meV per spin.", "All of one atom's couplings add up to: Ni +14.1 meV. In such a sum each counts as positive where it favours this order. In the model, parallel spins lie 3.4 meV per spin above this order, with the structure held.", "In the model this order is stable against every small turn, so no spiral, canting or other order lies lower.", "In one direction its order has next to no stiffness, since its layers or chains are hardly coupled or since couplings cancel, and a lone layer or chain of such spins never quite orders. So the Monte Carlo's figure is only an estimate: the temperature at which the order spreads across the finite sample that was simulated, or across one of its layers. Whether and where the real crystal orders would depend on its anisotropy and on quantum fluctuations, which are left out.", "The magnons are from linear spin-wave theory without anisotropy. The long waves' speed in the slowest direction couldn't be settled."]}, "run_times": {"this_property": ["r²SCAN+rVV10 single point, 11 runs (spin-polarised): from 48 s (64 atoms, 48 k-points) to 5.3 min (64 atoms, 54 k-points) on 4 vCPUs (Intel Xeon), summing to 34 min.", "r²SCAN+rVV10 single point, 5 runs (96 atoms, 36 k-points, spin-polarised): 1.7 to 9.0 min each on 16 vCPUs (Intel Xeon), summing to 20 min.", "UppASD, classical Heisenberg Monte Carlo temperature scan with the model's ground state and spin waves (2 spins and 10 couplings per cell, supercells of some thousands of spins): 34 s on 16 vCPUs (AMD EPYC).", "Together these used 7.7 vCPU-hours."]}}